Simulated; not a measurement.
{"formula": "LaSc2Au4Zn", "space_group": "R-3m", "property": "optical response and colour of a metal", "method": {"name": "r²SCAN", "program": "dft", "known_error": "In our tests on 21 metals, its reflectance near 633 nm missed the measured one by 4 percentage points in the median, but by 19 to 28 in copper, TiN and AuAl₂, and in an earlier test by 38 in VN."}, "notes": ["The spectrum is that of independent particles, without local fields or spin–orbit coupling. The free electrons' damping isn't calculated, but taken as 0.1 eV. The transitions between bands are smeared by 0.1 eV, and their lifetimes, which would smooth peaks and dips, are left out.", "A reflectance is a flat surface's at normal incidence, and the colour is that of its mirror reflection in daylight. They and ε are means over polarisations. The film is free-standing and has that mean ε, and the sunlight is AM1.5G. The sphere is far smaller than the wavelength, and a value for a range is a mean over photon energy.", "r²SCAN puts the filled d bands of Au too high, so any transitions from them begin too low, in a true metal by some tenths of an eV. r²SCAN misplaces the f levels of La, so the transitions from or to them are unreliable.", "The lowest plasmon is taken as the first energy at which ε₁ rises through zero with an ε₂ under 2, or under 5 if that zero is sharp. The strongest peak of energy loss can lie far higher. Over 8 eV ε₁ often grazes zero, so the plasmon can be many eV wide, and another zero could have counted. Its energy hasn't been tested against measurement."], "structure": {"cell": {"a": 4.687, "c": 26.665}, "sites": [["La", "3a", 0, 0, 0], ["Sc", "6c", 0, 0, 0.2305], ["Au", "6c", 0, 0, 0.1225], ["Au", "6c", 0, 0, 0.4002], ["Zn", "3b", 0, 0, 0.5]], "relaxed_in": "r²SCAN", "starting_structure": "a calculated one from the Alexandria database"}, "values": {"unscreened_plasma_energy_of_free_electrons_eV": 3.32, "least_unscreened_plasma_energy_over_polarisations_eV": 3.18, "polarisation_of_plasmon_and_onset": "along c", "lowest_plasmon_eV": 11.24, "interband_onset_eV": null, "reflectance_percent": {"450 nm": 46, "550 nm": 50, "633 nm": 61, "650 nm": 63}, "permittivity_at_633_nm": {"ε1": -7.5, "ε2": 10}, "interband_ε2": {"0.5 eV": 76, "0.75 eV": 60, "1 eV": 55, "1.25 eV": 41, "1.5 eV": 23, "2 eV": 9.6, "3 eV": 7.5, "5 eV": 9.0}, "plasmonic_quality_−ε1/ε2_at_633_nm": 0.75, "colour_CIELAB": {"L*": 77, "a*": 5, "b*": 6, "C*": 8}, "sunlight_absorbed_by_an_opaque_piece_percent": 38, "daylight_through_a_10_nm_film_percent": 40, "width_of_hyperbolic_range_eV": 0.0, "absorption_of_a_small_sphere_in_water_um2_per_um3": {"400 to 700 nm": 26, "700 to 1350 nm": 4.5}, "mean_interband_ε2_from_800_to_2500_nm": 50}, "ground_state": {"method": "r²SCAN", "program": "dft", "energy_above_hull_meV_per_atom": 85, "magnetic_order": "none"}, "notes_on_the_results": {"notes": ["The free electrons' plasma energy is 3.32 eV (3.2 across c and 3.6 along c). The plasmon is given for light polarised along c, where the crystal conducts best. That polarisation's ε₁ first rises through zero at 3.91 eV, but with an ε₂ of 5.1 that is too damped to count as a plasmon. The lowest zero that is sharp, or has little loss, is the plasmon at 11.24 eV.", "Up to 8 eV, the mean ε₂ of the transitions between bands has a local peak of 9.3 at 4.9 eV. For light polarised along c, the ε₂ of the transitions between bands is already over 1 at 0.3 eV, the lowest energy that is looked at, so no onset is given. A clear window, in which it stays under 1 just above the plasmon, is looked for only where the plasmon lies under 5 eV.", "At 633 nm, by axis, ε is −4.0 + 10i across c and −14 + 9.1i along c. Depending on the polarisation, it reflects 53% across c and 77% along c, a contrast of 25 points by the unrounded values.", "Between 0.5 and 5 eV, a small sphere of it in water absorbs with its most prominent peak at 3.80 eV, where its cross-section for each volume is 46 μm² per μm³ and ε is −0.71 + 5.6i for the polarisation that absorbs most. The sphere's plasmon needs ε₁ near −3.5 and a small ε₂.", "From 5.07 eV to 6.35 eV, ε₁ is negative for one polarisation and positive for another, and that is the widest of several such stretches. But to count as hyperbolic it has to be larger in size than ε₂ in both, and no such range is 0.05 eV wide. Within that stretch it comes nearest at 5.16 eV, where ε is −0.92 + 8.5i across c and 0.58 + 4.9i along c."]}, "run_times": {"this_property": ["r²SCAN single point with independent-particle optics (8 atoms, 432 k-points, 133 bands, k·p interpolation between the k-points): 1.8 min on 4 vCPUs (Intel Xeon)."]}}